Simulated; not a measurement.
{"formula": "MgB2", "space_group": "P6/mmm", "property": "core-level binding energy in X-ray photoemission", "of": {"line": "Mg 2p3/2"}, "method": {"name": "HSE06 without the valence electrons' spin–orbit coupling, with a core electron lifted to the Fermi level on one atom in a supercell of 81 atoms, and the valence electrons relaxed (ΔSCF)", "program": "dft", "known_error": "In our tests without moments, this calculation in HSE06 missed 25 measured lines of B to Ti by 0.45 eV on average, mostly on the low side."}, "notes": ["The energies are the calculation's own, with no measured line to set their scale. In the supercell, the DFT code's search for a lower state of the electrons was off. Satellites, vibrations and surfaces are left out."], "values": {"binding_energy_from_the_fermi_level_eV": 49.17, "counted_from": "the Fermi level"}, "structure": {"cell": {"a": 3.068, "c": 3.514}, "sites": [["Mg", "1a", 0, 0, 0], ["B", "2d", "1/3", "2/3", 0.5]], "relaxed_in": "r²SCAN", "starting_structure": "a measured one from the Crystallography Open Database"}, "ground_state": {"method": "r²SCAN", "program": "dft", "energy_above_hull_meV_per_atom": 0, "magnetic_order": "none"}, "notes_on_the_results": {"notes": ["The same calculation in plain r²SCAN gives 50.69 eV. Part of that difference is the core's own, and alike in all of the element's crystals."]}, "run_times": {"this_property": ["HSE06 single point (3 atoms, 1,296 k-points): 15 s on 16 vCPUs (AMD EPYC).", "HSE06 ΔSCF core-level binding energy from a ground state and a spin-polarised core-hole run (81 atoms, 48 k-points): 13 min on 32 vCPUs (AMD EPYC).", "r²SCAN single point (3 atoms, 1,296 k-points): 3 s on 4 vCPUs (AMD EPYC).", "r²SCAN ΔSCF core-level binding energy from a ground state and a spin-polarised core-hole run (81 atoms, 48 k-points): 38 s on 16 vCPUs (AMD EPYC).", "Together these used 7.2 vCPU-hours."]}}